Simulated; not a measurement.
{"formula": "Rb3CePu2Te6", "space_group": "C2/m", "property": "orbital make-up of the electronic states", "method": {"name": "r²SCAN+rVV10, with Löwdin's projections of the states", "program": "our DFT code", "known_error": "In our tests on 61 crystals, our DFT code and VASP agreed within 0.05 eV on a centre and 1 point on a share nine times in ten, but another choice of orbitals often changes a share by 10 to 60% of itself, and typically moves a centre by 0.1 eV, or by 0.3 for an early metal's d and 0.7 for a metal's p."}, "notes": ["Our DFT code projects the states on free atoms' orbitals, made orthogonal by Löwdin's method, and our own script averages over energy, so counts and shares are approximate.", "A shell's centre is the mean energy of the middle 80% of its filled states, over all its element's atoms, and its marks are the means around their 10% and 90% points. Its count includes its share of the bonds, so a formally empty shell has one too.", "Energies are from the valence-band top, and states are counted down to −12 eV, or −17 for Rb 4p, Ce 5d, Pu 6d, Te 5s and Te 5p. A shell may have gaps between its marks, so its centre is a mean and needn't be a level. Weight in a distant band can pull a mark far out, and the centre too.", "In reality the 5f states of Pu are much changed by spin–orbit coupling and by correlation, which are left out, so their figures are only a rough guide.", "The shares of the highest filled and the lowest empty state are means over any states that are degenerate with them. Those within 0.3 eV can differ, since a flatter band nearby can outweigh that state.", "The rest of the states lies in shells that aren't named, such as most elements' outer s, or in no orbital, as between the atoms. Most metals' empty p shells aren't projected on, so their neighbours' counts and shares take in part of that weight.", "The d shells of Ce and Pu are wide enough to take in part of the neighbours' states, so their weight in the filled states can be too high.", "These states are calculated without spin–orbit coupling, which would split Ce 4f, Rb 4p and Te 5p.", "The remaining notes are on the crystal's structure and ground state.", "r²SCAN leaves the 4f electron of trivalent Ce at the Fermi level, which can make an insulator a metal. A partly filled 4f shell has several states in r²SCAN, and a calculation can end in one that is up to 0.1 eV per atom above the lowest.", "A partly filled 5f shell has several states in r²SCAN, and a calculation can end in one that is up to 0.1 eV per atom above the lowest, with another gap and another ranking of the magnetic orders.", "Spin–orbit coupling, which is left out, splits the 5f bands of plutonium, and may change the band gap markedly.", "Beside the open 4f shell of trivalent Ce, Eu or Yb, the gap in r²SCAN+rVV10 usually opens at the 4f levels, and was 4 to 8 times too narrow in our tests on five oxides.", "r²SCAN+rVV10 can choose the wrong magnetic order, or give one to a crystal that really has none."], "caution": "The crystal's structure or ground state is in some doubt; see the notes after the results.", "values": {"filled_shells": {"Rb 4p": {"electrons_per_atom": 6.0, "centre_eV": -11.61, "lower_mark_eV": -11.8, "upper_mark_eV": -11.2}, "Ce 5d": {"electrons_per_atom": 1.8, "centre_eV": null, "lower_mark_eV": null, "upper_mark_eV": -1.6}, "Ce 4f": {"electrons_per_atom": 1.2, "centre_eV": -0.14, "lower_mark_eV": -1.4, "upper_mark_eV": 0.0}, "Pu 6d": {"electrons_per_atom": 2.0, "centre_eV": null, "lower_mark_eV": null, "upper_mark_eV": -1.7}, "Pu 5f": {"electrons_per_atom": 5.3, "centre_eV": -1.01, "lower_mark_eV": -2.0, "upper_mark_eV": -0.5}, "Te 5s": {"electrons_per_atom": 1.7, "centre_eV": -10.44, "lower_mark_eV": -11.1, "upper_mark_eV": -10.1}, "Te 5p": {"electrons_per_atom": 4.7, "centre_eV": -2.08, "lower_mark_eV": -3.1, "upper_mark_eV": -1.2}}, "shares_within_0.3_eV_of_the_valence_band_top_percent": {"Ce 4f": 99}, "shares_within_0.3_eV_of_the_conduction_band_bottom_percent": {"Pu 5f": 86, "Te 5p": 8, "Ce 4f": 2, "Pu 6d": 1, "Ce 5d": 1, "the rest": 2}, "shares_of_the_highest_filled_state_percent": {"Ce 4f": 99}, "shares_of_the_lowest_empty_state_percent": {"Pu 5f": 93, "Te 5p": 4, "the rest": 2}}, "structure": {"cell": {"a": 8.032, "b": 13.89, "c": 8.794, "beta": 107.66}, "sites": [["Rb", "2a", 0, 0, 0], ["Rb", "4g", 0, 0.3345, 0], ["Ce", "2d", 0, 0.5, 0.5], ["Pu", "4h", 0, 0.1668, 0.5], ["Te", "4i", 0.2313, 0, 0.7049], ["Te", "8j", 0.2371, 0.3314, 0.7054]], "relaxed_in": "r²SCAN+rVV10", "starting_structure": "a calculated one from the Alexandria database"}, "ground_state": {"method": "r²SCAN+rVV10", "program": "our DFT code", "energy_above_hull_meV_per_atom": 0, "magnetic_order": "antiferromagnetic"}, "notes_on_the_results": {"notes": ["Part of Ce 5d lies far down, among the s bands, which pull its lower mark down to −8.9 eV, and can pull its centre too, which comes out at −2.80 eV, so neither is given as a value.", "Part of Pu 6d lies far down, among the s bands, which pull its lower mark down to −10.5 eV, and can pull its centre too, which comes out at −3.57 eV, so neither is given as a value.", "The highest energy at which Rb 4p holds most of the states is −11.49 eV, and the next band begins 0.35 eV above that.", "The remaining notes are on the crystal's structure and ground state.", "The ground state's moments on plutonium are the spins alone, without the orbital moments that spin–orbit coupling brings. The real moments on plutonium, and their order, may be quite different, or they may vanish."]}, "run_times": {"this_property": ["Our DFT code, r²SCAN+rVV10 single point with density of states, with its SCF unconverged (24 atoms, 48 k-points, 245-point k-mesh for the density of states, spin-polarised): 34 min on 16 vCPUs (Intel Xeon).", "Our DFT code, r²SCAN+rVV10 single point with density of states (24 atoms, 48 k-points, 245-point k-mesh for the density of states, spin-polarised): 69 min on 32 vCPUs (Intel Xeon).", "Together these used 46 vCPU-hours."]}}